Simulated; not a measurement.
{"formula": "La3RuTl", "space_group": "P6_3/m", "property": "orbital make-up of the electronic states", "method": {"name": "r²SCAN, with Löwdin's projections of the states", "program": "our DFT code", "known_error": "In our tests on 61 crystals, our DFT code and VASP agreed within 0.05 eV on a centre and 1 point on a share nine times in ten, but another choice of orbitals often changes a share by 10 to 60% of itself, and typically moves a centre by 0.1 eV, or by 0.3 for an early metal's d and 0.7 for a metal's p."}, "notes": ["Our DFT code projects the states on free atoms' orbitals, made orthogonal by Löwdin's method, and our own script averages over energy, so counts and shares are approximate.", "A shell's centre is the mean energy of the middle 80% of its filled states, over all its element's atoms, and its marks are the means around their 10% and 90% points. Its count includes its share of the bonds, so a formally empty shell has one too.", "Energies are from the Fermi level, and states are counted down to −12 eV, or −17 for La 5d, Tl 6s and Tl 6p. A shell may have gaps between its marks, so its centre is a mean and needn't be a level. Weight in a distant band can pull a mark far out, and the centre too.", "Densities of states are of both spins, and are converged to about 5%, except beside narrow peaks and in dips. Those at the Fermi level are averaged over about 0.1 eV, so beside a steep edge they take in its tail.", "The rest of the states lies in shells that aren't named, such as most elements' outer s, or in no orbital, as between the atoms. Most metals' empty p shells aren't projected on, so their neighbours' counts and shares take in part of that weight.", "The d shell of La is wide enough to take in part of the neighbours' states, so its weight in the filled states and at the Fermi level can be too high.", "The f shell of La is empty in the free atom, so its count is mixed in from other states, and its weight in the filled states and at the Fermi level depends much on the projection.", "These states are calculated without spin–orbit coupling, which would split Tl 6p."], "structure": {"cell": {"a": 7.675, "c": 5.951}, "sites": [["La", "6h", 0.3552, 0.1375, 0.25], ["Ru", "2b", 0, 0, 0], ["Tl", "2c", "1/3", "2/3", 0.25]], "relaxed_in": "r²SCAN", "starting_structure": "a calculated one from the Open Quantum Materials Database"}, "values": {"filled_shells": {"La 5d": {"electrons_per_atom": 2.1, "centre_eV": -1.65, "lower_mark_eV": -4.1, "upper_mark_eV": -0.4}, "La 4f": {"electrons_per_atom": 0.2, "centre_eV": -1.43, "lower_mark_eV": -3.0, "upper_mark_eV": -0.3}, "Ru 4d": {"electrons_per_atom": 7.3, "centre_eV": -2.23, "lower_mark_eV": -3.2, "upper_mark_eV": -1.1}, "Tl 6s": {"electrons_per_atom": 1.4, "centre_eV": -6.33, "lower_mark_eV": -6.5, "upper_mark_eV": -5.5}, "Tl 6p": {"electrons_per_atom": 2.2, "centre_eV": -1.0, "lower_mark_eV": -2.3, "upper_mark_eV": -0.3}}, "states_at_the_fermi_level_per_eV_per_atom": 0.37, "mean_states_per_eV_per_atom_in_ranges_from_the_fermi_level": {"−1.5 to 0 eV": 0.92, "−0.3 to 0 eV": 0.62, "0 to 0.3 eV": 0.44, "0 to 1.5 eV": 1.02}, "shares_at_the_fermi_level_percent": {"La 5d": 60, "Tl 6p": 19, "Ru 4d": 7, "La 4f": 6, "the rest": 7}, "states_at_the_fermi_level_per_eV_per_atom_of_its_element": {"La 5d": 0.37, "La 4f": 0.038, "Ru 4d": 0.12, "Tl 6s": 0.005, "Tl 6p": 0.36}}, "ground_state": {"method": "r²SCAN", "program": "our DFT code", "energy_above_hull_meV_per_atom": 0, "magnetic_order": "none"}, "notes_on_the_results": {"notes": ["Within 1.5 eV of the Fermi level the density of states, per eV and atom and averaged over about 0.1 eV, is highest (1.58) at +1.00 eV. Within 1.5 eV of the Fermi level it is lowest (0.35) at +0.05 eV."]}, "run_times": {"this_property": ["Our DFT code, r²SCAN single point with density of states (10 atoms, 6×6×6 k-mesh, 1,100-point k-mesh for the density of states): 34 s on 16 vCPUs (Intel Xeon)."]}}